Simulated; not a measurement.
{"formula": "LaPt4CuGa2", "space_group": "R-3m", "property": "relaxed structure and formation energy", "method": {"name": "r²SCAN", "program": "our DFT code", "known_error": "On alloys and other crystals with few anions or none in our tests, it missed measured formation enthalpies by 0.05 eV per atom and volumes by 1.5% on average. Its competing phases and elements may have used any of our builds. Put on one zero, their energies agreed within 0.13 meV per atom in nine of ten, but about one magnetic run in fifty ended in another state."}, "notes": ["A learned potential took the relaxation's first steps, and DFT finished it. No distortion of lower symmetry was looked for, except any that an order of spins or orbitals brings, so the crystal may be unstable against one.", "The values with spin–orbit coupling rest on a further run, with no atom moved. All the others leave it out. In our tests on six compounds, our DFT code and VASP differed by 0.01 eV per atom on average in the coupling's effect on the formation energy.", "The hull is built from a list of measured and predicted phases of these elements, in the same method. Most of those were relaxed by a learned potential and then loosely by DFT, which in a few left the potential's cell as it was.", "In our tests the cohesive energies of 22 transition metals missed by 0.4 eV per atom on average, and a compound carries its elements' errors in proportion.", "The states at the Fermi level are averaged over about 0.1 eV.", "A label such as Pt1 counts that element's sites, in the structure's order.", "The formation energy is relative to double hcp La, fcc Pt, fcc Cu and α-Ga.", "Our list of phases has no other structure of this formula, so none was compared."], "values": {"formation_energy_eV_per_atom": -0.781, "energy_above_hull_meV_per_atom": 62, "cohesive_energy_eV_per_atom": 5.31, "band_gap_eV": 0.0, "states_at_fermi_level_per_eV_per_atom": 0.33, "unenhanced_sommerfeld_coefficient_mJ_per_K2_per_mol_of_atoms": 0.77, "density_g_per_cm3": 13.35, "volume_Å3_per_atom": 17.44, "magnetic_order": "none", "formation_energy_with_spin_orbit_eV_per_atom": -0.751, "band_gap_with_spin_orbit_eV": 0.0, "states_at_fermi_level_with_spin_orbit_per_eV_per_atom": 0.35, "dimensions_of_bonding": 3, "is_polar": false, "nearest_neighbours_Å": {"Pt–Cu": 2.53, "Pt–Ga": 2.54, "La–Pt": 3.12}, "neighbours": {"La": "6 Pt at 3.12 Å and 6 Ga at 3.57 Å", "Pt1": "3 Cu at 2.60 Å, 4 Ga (3 at 2.65 and 1 at 2.73 Å) and 6 Pt (3 at 2.97 and 3 at 3.00 Å)", "Pt2": "1 Cu at 2.53 Å, 3 Ga at 2.54 Å, 3 Pt at 2.97 Å and 3 La at 3.12 Å", "Cu": "8 Pt (2 at 2.53 and 6 at 2.60 Å) [cube]", "Ga": "7 Pt (3 at 2.54, 3 at 2.65 and 1 at 2.73 Å), 3 Cu at 3.08 Å and 3 La at 3.57 Å"}, "lowest_mixture_of_other_formulas": [{"formula": "LaPt3Ga2", "space_group": "P6/mmm", "share_of_atoms": 0.42, "formation_energy_eV_per_atom": -1.013, "structure_is_from": "the Materials Project"}, {"formula": "LaPt4Ga", "space_group": "Cmmm", "share_of_atoms": 0.27, "formation_energy_eV_per_atom": -0.981, "structure_is_by_analogy": true}, {"formula": "Pt2Cu5Ga", "space_group": "Pbam", "share_of_atoms": 0.2, "formation_energy_eV_per_atom": -0.285, "structure_is_from": "Alexandria"}, {"formula": "LaPt6Ga4", "space_group": "P-6m2", "share_of_atoms": 0.11, "formation_energy_eV_per_atom": -0.872, "structure_is_from": "Alexandria"}], "energy_above_that_mixture_meV_per_atom": 62}, "structure": {"cell": {"a": 4.251, "c": 26.755}, "sites": [["La", "3a", 0, 0, 0], ["Pt", "6c", 0, 0, 0.1345], ["Pt", "6c", 0, 0, 0.4056], ["Cu", "3b", 0, 0, 0.5], ["Ga", "6c", 0, 0, 0.2364]], "relaxed_in": "r²SCAN", "before_relaxation": {"source": "a calculated one from the Alexandria database", "space_group": "R-3m", "cell": {"a": 4.304, "c": 26.685}, "sites": [["La", "3a", 0, 0, 0], ["Pt", "6c", 0, 0, 0.1332], ["Pt", "6c", 0, 0, 0.4044], ["Cu", "3b", 0, 0, 0.5], ["Ga", "6c", 0, 0, 0.2366]]}}, "notes_on_the_results": {"notes": ["No lower state came from starting with parallel spins."]}, "run_times": {"relaxation_and_ground_state": ["The learned potential PET-MAD, first guess at the structure, which DFT may not use (8 atoms): 11 s on 4 vCPUs (Intel Xeon).", "Our DFT code, r²SCAN single point, 5 runs (8 atoms): from 7 s (81 k-points, spin-polarised) to 12 s (722 k-points) on 4 vCPUs (AMD EPYC), summing to 46 s.", "Our DFT code, r²SCAN relaxation (8 atoms, 338 k-points, 5 steps): 6 s on 16 vCPUs (AMD EPYC).", "Our DFT code, r²SCAN single point with band energies (8 atoms, 392 k-points, bands at 180 k-points): 11 s on 16 vCPUs (Intel Xeon).", "Our DFT code, r²SCAN single point with density of states (8 atoms, 196 k-points, 1,568-point k-mesh for the density of states): 12 s on 4 vCPUs (AMD EPYC).", "Our DFT code, r²SCAN+SOC single point with density of states (8 atoms, 196 k-points, 1,568-point k-mesh for the density of states): 22 s on 16 vCPUs (Intel Xeon).", "Together these used 15 vCPU-minutes."]}}